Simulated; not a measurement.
{"material": "GaSe on GeSe", "family": "stacked monolayers of unlike semiconductors", "design": {"first": "GeSe", "second": "GaSe"}, "what": "The band offsets of one monolayer on another. The barrier for an electron is the second sheet's conduction edge less the first's, and for a hole the first's valence edge less the second's. Where a sheet's two faces are of different elements, the one named last faces the other sheet. A polar sheet's free structure may be given either way up. No sheet's stability was tested. Structures are Cartesian, in Å.", "method": "Each free sheet is relaxed in r²SCAN+rVV10 within its structure type, after a rough relaxation in PBEsol. Its band edges against the vacuum are HSE06's, with r²SCAN's shift by spin–orbit coupling. A slightly strained common cell, relaxed in r²SCAN+rVV10, adds the dipole that joining makes. It stands for a twisted or incommensurate stack, on which the spacing and binding depend. The sheets' mixing of states and screening of each other are left out, as are excitons, and an alloy is one ordered cell. All is in VASP, without spin polarisation.", "check_against_measurements": {"summary": "No barrier for electrons was scored against a measurement in this family. Five between dichalcogenides of Mo, W or Pt were missed by 0.07 eV on average (Baranowski 2017, Li 2021, Catanzaro 2023, Zhao 2024, Zhang 2025). The one that was found for another sheet, from MoS₂ into BN, is converted from two measurements for holes that disagree (Xing 2020, Huberich 2026), and the calculation is 1.3 eV under their mean. The barrier for holes failed its check, mostly through doubtful measurements that it missed by up to 2.8 eV, as from WSe₂ into SnS₂ (Zribi 2019). It was 0.4 to 0.5 eV too small into BN from three dichalcogenides (Ulstrup 2019, Sushko 2020, Magorrian 2022), and 0.4 too large from MoSe₂ into PbI₂ (Xiao 2020). From WS₂ into GaS it is 0.97 eV, against 0.58 for stoichiometric GaS and 0.92 for a sulphur-poor film (Lu 2021). The least change below is a guess from those misses. No binding energy was checked.", "properties": {"barrier for electrons": {"bar": "unchecked", "least_change_taken_as_resolved": "0.6 eV"}}, "failed": {"barrier for holes": "an error in a change of 1.12 eV, against a bar of 0.35 and 1.07 for predicting no change, mostly through three doubtful measurements among nine"}}, "caution": "Some of these results are doubtful; see the notes after them.", "first": {"name": "GeSe", "formula": "GeSe", "structure_type": "puckered, like black phosphorus", "edges_against_the_facing_vacuum_eV": {"r2SCAN": {"valence": -4.908, "conduction": -3.314}, "HSE06": {"valence": -5.065, "conduction": -3.193}, "HSE06_with_spin_orbit_shift": {"valence": -5.048, "conduction": -3.229}}, "edges_in_this_cell's_zone": ["0.55 Å⁻¹ from Γ", "0.65 Å⁻¹ from Γ"], "gap_eV": 1.819, "least_direct_gap_eV": 2.076, "vacuum_rise_from_far_to_facing_side_eV": -0.0, "before_relaxing": {"symbols": ["Ge", "Se", "Ge", "Se"], "cell": [[3.96, 0.0, 0.0], [0.0, 4.368, 0.0], [0.0, 0.0, 16.544]], "positions": [[0.0, 0.17472, 9.544], [1.98, 2.00928, 9.544], [1.98, 2.35872, 7.0], [0.0, -0.17472, 7.0]]}, "relaxed": {"symbols": ["Ge", "Se", "Ge", "Se"], "cell": [[3.786147, 0.0, 0.0], [0.0, 4.580577, 0.0], [0.0, 0.0, 16.58345]], "positions": [[0.0, 0.279277, 9.58345], [1.893074, 2.011011, 9.462981], [1.893074, 2.569566, 7.0], [0.0, 4.3013, 7.120468]]}}, "second": {"name": "GaSe", "formula": "GaSe", "structure_type": "like GaSe, with pairs of bonded cations", "edges_against_the_facing_vacuum_eV": {"r2SCAN": {"valence": -6.069, "conduction": -3.491}, "HSE06": {"valence": -6.356, "conduction": -3.353}, "HSE06_with_spin_orbit_shift": {"valence": -6.333, "conduction": -3.35}}, "edges_in_this_cell's_zone": ["0.28 Å⁻¹ from Γ", "Γ"], "gap_eV": 2.983, "least_direct_gap_eV": 3.05, "vacuum_rise_from_far_to_facing_side_eV": 0.0, "before_relaxing": {"symbols": ["Se", "Ga", "Ga", "Se"], "cell": [[3.7268, 0.0, 0.0], [-1.8634, 3.227503, 0.0], [0.0, 0.0, 18.655148]], "positions": [[0.0, 2.151669, 7.0], [0.0, 0.0, 8.107574], [0.0, 0.0, 10.547574], [0.0, 2.151669, 11.655148]]}, "relaxed": {"symbols": ["Se", "Ga", "Ga", "Se"], "cell": [[3.751026, 0.0, 0.0], [-1.875513, 3.248484, 0.0], [0.0, 0.0, 18.760122]], "positions": [[-0.0, 2.165656, 7.0], [-0.0, 0.0, 8.164081], [-0.0, 0.0, 10.596041], [-0.0, 2.165656, 11.760122]]}}, "alignment": "type II, with electrons in GaSe and holes in GeSe, 1.62 eV apart", "barriers_from_first_into_second_eV": {"electron": -0.204, "hole": 1.368}, "stack": {"principal_strains": [[0.0109, 0.0001], [-0.0001, -0.0106]], "spacing_A": 3.4, "rigid_binding_meV_per_A2": 16.21, "rise_of_second_sheet_by_the_dipole_eV": -0.083, "before_relaxing": {"symbols": ["Ge", "Se", "Ge", "Se", "Ge", "Se", "Ge", "Se", "Ge", "Se", "Ge", "Se", "Ge", "Se", "Ge", "Se", "Ge", "Se", "Ge", "Se", "Ge", "Se", "Ge", "Se", "Ge", "Se", "Ge", "Se", "Ge", "Se", "Ge", "Se", "Ge", "Se", "Ge", "Se", "Ge", "Se", "Ge", "Se", "Ge", "Se", "Ge", "Se", "Se", "Ga", "Ga", "Se", "Se", "Ga", "Ga", "Se", "Se", "Ga", "Ga", "Se", "Se", "Ga", "Ga", "Se", "Se", "Ga", "Ga", "Se", "Se", "Ga", "Ga", "Se", "Se", "Ga", "Ga", "Se", "Se", "Ga", "Ga", "Se", "Se", "Ga", "Ga", "Se", "Se", "Ga", "Ga", "Se", "Se", "Ga", "Ga", "Se", "Se", "Ga", "Ga", "Se", "Se", "Ga", "Ga", "Se", "Se", "Ga", "Ga", "Se", "Se", "Ga", "Ga", "Se", "Se", "Ga", "Ga", "Se"], "cell": [[9.918493, 0.0, 0.0], [2.916349, 19.446205, 0.0], [0.0, 0.0, 25.042572]], "positions": [[7.418345, 17.570583, 9.58345], [8.306598, 15.134397, 9.462981], [8.824023, 14.918827, 7.0], [11.144204, 16.018316, 7.120468], [11.661628, 15.802747, 9.58345], [2.631388, 13.36656, 9.462981], [3.148813, 13.150991, 7.0], [5.468994, 14.250479, 7.120468], [5.986418, 14.03491, 9.58345], [6.874671, 11.598724, 9.462981], [7.392097, 11.383154, 7.0], [9.712277, 12.482642, 7.120468], [10.229702, 12.267073, 9.58345], [11.117955, 9.830887, 9.462981], [1.716887, 9.615317, 7.0], [4.037067, 10.714806, 7.120468], [4.554492, 10.499236, 9.58345], [5.442745, 8.06305, 9.462981], [5.96017, 7.84748, 7.0], [8.280351, 8.946969, 7.120468], [8.797775, 8.731399, 9.58345], [9.686028, 6.295213, 9.462981], [10.203454, 6.079643, 7.0], [2.605141, 7.179132, 7.120468], [3.122565, 6.963563, 9.58345], [4.010819, 4.527376, 9.462981], [4.528244, 4.311807, 7.0], [6.848424, 5.411295, 7.120468], [7.365849, 5.195726, 9.58345], [8.254102, 2.75954, 9.462981], [8.771527, 2.54397, 7.0], [1.173214, 3.643458, 7.120468], [1.690639, 3.427889, 9.58345], [2.578892, 0.991703, 9.462981], [3.096318, 0.776133, 7.0], [5.416498, 1.875622, 7.120468], [5.933922, 1.660052, 9.58345], [9.738524, 18.670071, 9.462981], [10.25595, 18.454501, 7.0], [9.659781, 0.107785, 7.120468], [3.175061, 19.33842, 9.58345], [4.063314, 16.902234, 9.462981], [4.58074, 16.686664, 7.0], [6.90092, 17.786153, 7.120468], [9.583618, 15.159783, 18.042572], [10.300675, 17.185429, 16.878491], [10.300675, 17.185429, 14.446531], [9.583618, 15.159783, 13.28245], [10.276615, 11.51362, 18.042572], [10.993672, 13.539266, 16.878491], [10.993672, 13.539266, 14.446531], [10.276615, 11.51362, 13.28245], [6.046455, 16.375171, 18.042572], [6.763512, 18.400817, 16.878491], [6.763512, 18.400817, 14.446531], [6.046455, 16.375171, 13.28245], [6.739451, 12.729007, 18.042572], [7.456508, 14.754654, 16.878491], [7.456508, 14.754654, 14.446531], [6.739451, 12.729007, 13.28245], [7.432448, 9.082844, 18.042572], [8.149505, 11.10849, 16.878491], [8.149505, 11.10849, 14.446531], [7.432448, 9.082844, 13.28245], [8.125444, 5.43668, 18.042572], [8.842501, 7.462327, 16.878491], [8.842501, 7.462327, 14.446531], [8.125444, 5.43668, 13.28245], [8.81844, 1.790517, 18.042572], [9.535497, 3.816163, 16.878491], [9.535497, 3.816163, 14.446531], [8.81844, 1.790517, 13.28245], [3.202288, 13.944395, 18.042572], [3.919345, 15.970041, 16.878491], [3.919345, 15.970041, 14.446531], [3.202288, 13.944395, 13.28245], [3.895284, 10.298232, 18.042572], [4.612341, 12.323878, 16.878491], [4.612341, 12.323878, 14.446531], [3.895284, 10.298232, 13.28245], [4.588281, 6.652068, 18.042572], [5.305338, 8.677715, 16.878491], [5.305338, 8.677715, 14.446531], [4.588281, 6.652068, 13.28245], [5.281277, 3.005905, 18.042572], [5.998334, 5.031551, 16.878491], [5.998334, 5.031551, 14.446531], [5.281277, 3.005905, 13.28245], [8.890622, 18.805946, 18.042572], [6.69133, 1.385388, 16.878491], [6.69133, 1.385388, 14.446531], [8.890622, 18.805946, 13.28245], [10.969611, 7.867456, 18.042572], [1.768174, 9.893102, 16.878491], [1.768174, 9.893102, 14.446531], [10.969611, 7.867456, 13.28245], [1.744114, 4.221293, 18.042572], [2.461171, 6.246939, 16.878491], [2.461171, 6.246939, 14.446531], [1.744114, 4.221293, 13.28245], [2.43711, 0.575129, 18.042572], [3.154167, 2.600776, 16.878491], [3.154167, 2.600776, 14.446531], [2.43711, 0.575129, 13.28245], [12.427785, 17.590559, 18.042572], [0.31, 0.17, 16.878491], [0.31, 0.17, 14.446531], [12.427785, 17.590559, 13.28245]]}, "relaxed": {"symbols": ["Ge", "Se", "Ge", "Se", "Ge", "Se", "Ge", "Se", "Ge", "Se", "Ge", "Se", "Ge", "Se", "Ge", "Se", "Ge", "Se", "Ge", "Se", "Ge", "Se", "Ge", "Se", "Ge", "Se", "Ge", "Se", "Ge", "Se", "Ge", "Se", "Ge", "Se", "Ge", "Se", "Ge", "Se", "Ge", "Se", "Ge", "Se", "Ge", "Se", "Se", "Ga", "Ga", "Se", "Se", "Ga", "Ga", "Se", "Se", "Ga", "Ga", "Se", "Se", "Ga", "Ga", "Se", "Se", "Ga", "Ga", "Se", "Se", "Ga", "Ga", "Se", "Se", "Ga", "Ga", "Se", "Se", "Ga", "Ga", "Se", "Se", "Ga", "Ga", "Se", "Se", "Ga", "Ga", "Se", "Se", "Ga", "Ga", "Se", "Se", "Ga", "Ga", "Se", "Se", "Ga", "Ga", "Se", "Se", "Ga", "Ga", "Se", "Se", "Ga", "Ga", "Se", "Se", "Ga", "Ga", "Se"], "cell": [[9.918493, 0.0, 0.0], [2.916349, 19.446205, 0.0], [0.0, 0.0, 24.793924]], "positions": [[7.427499, 17.569005, 9.614854], [8.300133, 15.142296, 9.485553], [8.820424, 14.908618, 7.015469], [11.137122, 16.025041, 7.157269], [11.668211, 15.790772, 9.615836], [2.633123, 13.364079, 9.470079], [3.142491, 13.142033, 7.010243], [5.462058, 14.261042, 7.153659], [5.989259, 14.021647, 9.615409], [6.889598, 11.599415, 9.480408], [7.388489, 11.377052, 7.014821], [9.705327, 12.493522, 7.125454], [10.227237, 12.26875, 9.593739], [11.127291, 9.846458, 9.4994], [1.718404, 9.611409, 7.027334], [4.032164, 10.724706, 7.115968], [4.556784, 10.496445, 9.583055], [5.447024, 8.074947, 9.497134], [5.965043, 7.8428, 7.026003], [8.277029, 8.957899, 7.142841], [8.803293, 8.721921, 9.604036], [9.68557, 6.294435, 9.495181], [10.206037, 6.071084, 7.022871], [2.601658, 7.190809, 7.152179], [3.121567, 6.9592, 9.615052], [4.00465, 4.534132, 9.500354], [4.530186, 4.303485, 7.024729], [6.844253, 5.42298, 7.133727], [7.351843, 5.189104, 9.598946], [8.249004, 2.776285, 9.478652], [8.772986, 2.539757, 7.013169], [1.167979, 3.656202, 7.125685], [1.676485, 3.415994, 9.589487], [2.590161, 1.000758, 9.45267], [3.096292, 0.768279, 7.0], [5.41283, 1.888515, 7.146601], [5.9329, 1.647801, 9.604534], [9.757116, 18.673148, 9.470039], [10.255123, 18.446858, 7.013025], [9.655655, 0.120834, 7.15801], [3.18323, 19.330733, 9.6175], [4.067449, 16.909812, 9.491662], [4.580107, 16.679491, 7.021735], [6.895349, 17.795547, 7.153705], [9.580956, 15.158749, 17.783294], [10.302007, 17.187901, 16.612787], [10.302014, 17.184981, 14.177512], [9.584572, 15.156946, 13.003659], [10.272953, 11.513085, 17.791498], [10.999433, 13.535912, 16.615344], [11.00248, 13.542852, 14.180885], [10.277371, 11.510506, 13.008811], [6.043102, 16.374233, 17.793924], [6.768418, 18.39641, 16.616289], [6.766125, 18.392011, 14.182271], [6.045004, 16.373085, 12.990493], [6.735643, 12.727666, 17.782434], [7.457547, 14.757604, 16.613646], [7.459893, 14.761144, 14.179626], [6.737443, 12.732514, 13.011177], [7.42895, 9.082646, 17.789251], [8.156305, 11.107178, 16.614178], [8.153178, 11.103067, 14.177497], [7.423466, 9.082779, 12.996485], [8.123072, 5.435028, 17.782876], [8.842838, 7.463873, 16.612925], [8.846419, 7.468607, 14.17783], [8.124176, 5.433576, 13.013367], [8.815094, 1.791081, 17.791133], [9.543246, 3.813147, 16.614647], [9.542643, 3.807575, 14.178338], [8.818278, 1.783648, 13.000629], [3.199573, 13.944617, 17.788307], [3.926862, 15.971627, 16.614479], [3.929384, 15.971574, 14.177844], [3.202433, 13.949876, 13.00555], [3.892027, 10.296686, 17.784062], [4.612786, 12.324993, 16.613707], [4.613956, 12.327891, 14.180546], [3.889379, 10.29339, 13.016332], [4.584709, 6.651099, 17.792733], [5.310256, 8.6734, 16.615629], [5.312679, 8.67133, 14.180847], [4.584527, 6.650791, 12.996691], [5.278145, 3.005126, 17.782627], [5.999335, 5.034112, 16.613596], [5.996825, 5.031795, 14.179101], [5.280376, 3.006268, 13.001371], [8.887163, 18.80534, 17.79079], [6.698013, 1.382436, 16.614929], [6.698489, 1.387162, 14.179678], [8.878979, 18.807668, 13.008681], [10.964391, 7.865488, 17.785013], [1.768634, 9.893638, 16.615476], [1.765785, 9.88679, 14.183306], [10.964792, 7.866608, 12.995938], [1.741934, 4.221286, 17.789542], [2.467369, 6.246636, 16.615205], [2.468515, 6.252881, 14.179669], [1.744353, 4.226568, 13.005716], [2.433937, 0.574285, 17.784009], [3.15587, 2.601925, 16.613572], [3.157866, 2.603016, 14.179733], [2.428253, 0.570252, 13.020629], [12.422901, 17.588333, 17.787117], [0.309642, 0.1695, 16.616192], [0.307187, 0.168718, 14.186026], [12.421967, 17.590771, 13.001964]]}}, "notes_on_the_results": {"warnings": ["One barrier is too near zero for this method to settle the type of alignment."]}, "run_times": ["r²SCAN+rVV10 relaxation of a free sheet in VASP, on 8×8 k-points (4 atoms): 1,366 s on 16 vCPUs (AMD EPYC).", "r²SCAN and HSE06 bands of a free sheet in VASP, on 12×10 k-points (4 atoms): 320 s on 16 vCPUs (AMD EPYC).", "r²SCAN bands of a free sheet with spin–orbit coupling in VASP, on 36×30 k-points (4 atoms): 1,749 s on 16 vCPUs (AMD EPYC).", "r²SCAN+rVV10 relaxation of a free sheet in VASP, on 9×9 k-points (4 atoms): 320 s on 16 vCPUs (AMD EPYC).", "r²SCAN and HSE06 bands of a free sheet in VASP, on 12×12 k-points (4 atoms): 232 s on 16 vCPUs (AMD EPYC).", "r²SCAN bands of a free sheet with spin–orbit coupling in VASP, on 24×24 k-points (4 atoms): 278 s on 16 vCPUs (AMD EPYC).", "r²SCAN+rVV10 search for the stack's spacing in VASP, on 3×2 k-points (108 atoms): 8,483 s on 60 vCPUs (AMD EPYC).", "r²SCAN+rVV10 relaxation of the stack in VASP, on 3×2 k-points (108 atoms): 8,380 s on 60 vCPUs (Intel Xeon).", "r²SCAN+rVV10 energy and dipole of the stack in VASP, on 3×2 k-points (108 atoms): 1,852 s on 60 vCPUs (AMD EPYC).", "r²SCAN+rVV10 energy and dipole of the stack's lower sheet in VASP, on 3×2 k-points (44 atoms): 950 s on 60 vCPUs (AMD EPYC).", "r²SCAN+rVV10 energy and dipole of the stack's upper sheet in VASP, on 3×2 k-points (64 atoms): 1,257 s on 60 vCPUs (AMD EPYC)."]}